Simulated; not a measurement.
{"material": "amorphous Zn₅₇In₂₉Ga₁₄ oxide", "nominal_atomic_percent": {"Ga": 6.32, "In": 13.09, "O": 54.85, "Zn": 25.73}, "how_its_cells_were_made": "The learned potential PET-MAD-S 1.6 cooled 6 melts of about 101 atoms (starting temperature 2900 to 3300 K) at 63 to 72 K/ps, with its pressure corrected to DFT's, to 45% of their starting temperature, and then to 300 K in a few ps. VASP, in r²SCAN+rVV10 without spin, then relaxed each glass's atoms and volume at 0 K. Springs kept the hot anions from pairing. So fast a quench leaves more disorder than a real glass has, and the composition may really crystallise or unmix.", "cell": "Number 5 of 6. One cell's values scatter about the glass's.", "atoms_in_the_cell": {"Ga": 7, "In": 13, "O": 56, "Zn": 26}, "structure": {"method": "A learned potential's quench, last relaxed in r²SCAN+rVV10 by our DFT code.", "cubic_cell_side_angstrom": 10.72, "positions_angstrom": {"Ga": [[2.25, 6.05, 8.83], [7.97, 2.97, 7.65], [4.67, 6.21, 6.62], [3.78, 10.35, 0.56], [1.73, 0.91, 5.08], [7.09, 10.36, 4.62], [7.54, 4.85, 5.31]], "In": [[1.32, 6.16, 3.96], [4.21, 1.05, 3.32], [7.46, 6.51, 7.92], [3.12, 3.55, 6.28], [9.71, 0.7, 2.39], [9.46, 4.52, 2.46], [4.37, 4.62, 3.37], [6.55, 9.42, 1.7], [8.16, 10.01, 7.61], [0.63, 10.01, 10.01], [6.98, 2.39, 1.74], [2.02, 8.69, 6.49], [0.11, 4.25, 6.46]], "O": [[4.35, 2.38, 7.52], [2.97, 2.31, 4.44], [6.51, 6.28, 5.98], [6.74, 9.28, 6.19], [10.55, 9.54, 2.87], [8.74, 8.16, 4.5], [7.3, 9.21, 9.46], [7.86, 10.51, 2.92], [0.37, 1.47, 3.88], [0.54, 5.28, 8.51], [0.75, 10.39, 6.11], [7.81, 7.74, 1.49], [2.13, 9.34, 0.67], [4.83, 8.61, 0.58], [5.22, 0.27, 1.67], [4.59, 10.68, 9.6], [9.63, 2.58, 6.81], [10.63, 6.5, 2.29], [1.66, 7.76, 8.31], [3.69, 5.22, 7.98], [3.83, 7.64, 5.77], [1.47, 2.3, 6.51], [10.64, 0.92, 0.55], [1.86, 5.2, 5.85], [7.07, 1.27, 7.9], [10.65, 4.39, 4.21], [0.65, 7.74, 5.21], [5.1, 2.9, 2.5], [5.81, 8.82, 3.65], [8.58, 6.09, 9.66], [1.65, 0.86, 9.08], [3.46, 10.15, 6.9], [8.99, 5.39, 6.44], [5.45, 7.41, 8.05], [8.83, 3.15, 9.34], [7.84, 5.48, 3.63], [9.04, 7.98, 7.52], [8.68, 2.49, 3.02], [7.29, 3.12, 5.79], [4.62, 4.71, 5.39], [10.39, 8.21, 10.37], [2.91, 1.22, 1.28], [2.36, 4.6, 2.76], [7.68, 4.38, 1.21], [0.06, 3.96, 0.84], [2.81, 10.28, 4.01], [6.7, 4.44, 8.21], [7.64, 0.93, 0.43], [8.68, 0.19, 5.54], [9.78, 0.08, 8.68], [5.04, 6.0, 2.06], [2.37, 6.35, 10.7], [2.8, 3.49, 10.29], [5.73, 2.88, 10.36], [5.72, 0.87, 4.76], [2.61, 7.59, 2.87]], "Zn": [[3.75, 7.16, 1.23], [1.31, 3.12, 3.52], [9.15, 1.38, 10.04], [9.65, 7.12, 5.83], [6.91, 7.68, 4.74], [1.9, 4.63, 0.85], [9.37, 7.94, 2.69], [9.0, 2.06, 4.98], [7.32, 4.31, 10.07], [4.98, 9.09, 6.76], [1.71, 9.45, 2.62], [4.78, 3.78, 8.87], [0.26, 1.15, 7.54], [4.13, 2.67, 0.72], [1.52, 2.02, 0.02], [10.04, 4.6, 9.9], [10.46, 7.21, 8.61], [3.38, 0.8, 8.24], [6.91, 6.05, 1.97], [0.94, 7.39, 0.87], [3.96, 8.48, 3.97], [10.12, 9.64, 4.86], [8.44, 7.95, 10.38], [5.81, 1.8, 6.38], [5.41, 8.75, 9.45], [6.27, 1.01, 9.72]]}}, "density": {"method": "The volume that VASP's r²SCAN+rVV10 gave after the learned potential's quench.", "known_error": "It was 4% from the measured density (root mean square) in 45 oxide glasses and dense films.", "g_per_cm3": 6.17}, "thermal_conductivity": {"method": "Calculated by the harmonic theory of Allen and Feldman, in r²SCAN+rVV10 without spin, by our plane-wave PAW DFT code. That relaxed the cell's atoms again at its volume, to 0.003 eV/Å, and found its force constants by perturbation theory, at 500 eV and Γ. They were interpolated to 4×4×4 wavevectors, with the long-ranged forces of the Born charges. A mode's diffusivity sums its couplings to the others by the heat flux, and we gave that sum's delta function a Gaussian's standard deviation of 0.97 meV, which is four spacings of the lower half of the modes. The modes have Bose–Einstein statistics, and the structure is frozen at every temperature. Anharmonicity, the long free paths of sound waves, any electrons' heat and a film's interfaces are left out.", "known_error": "It usually reads low, and it failed its check on films. For about 55 bulk oxide glasses at room temperature, it gave a median 0.8 of the measured value, and 0.65 to 1.1 for eight in ten. About a quarter of those were measured as diffusivities, which we multiplied by our own heat capacities. For 19 oxide and nitride films the median was 0.8 too, but that range was 0.5 to 1.6, and it predicted the changes between one laboratory's films no better than assuming none. In–Zn and In–Ga–Zn oxides read 0.45 to 0.75, and no oxide of Hf or Zr could be checked. Other temperatures are nearly unchecked, and the cold values can be much lower still, as Si₃N₄'s was at 100 K.", "at_300_k_w_per_m_k": 0.831, "along_x_y_and_z_at_300_k_w_per_m_k": [0.906, 0.787, 0.801], "by_temperature_w_per_m_k": {"100 K": 0.484, "150 K": 0.626, "200 K": 0.722, "250 K": 0.787, "300 K": 0.831, "400 K": 0.884, "500 K": 0.912, "600 K": 0.928}}, "dielectric_response": {"method": "Perturbation theory in r²SCAN+rVV10 by our DFT code, on a shifted 2×2×2 mesh, with the ions' part from the harmonic modes at Γ. One soft mode can dominate that part in a cell.", "known_error": "These weren't themselves checked against measurements. In 356 oxide cells both constants were a median 2% above those of a method in VASP, whose static constant erred by about 25% against measured oxides. That one was 1.6 to 1.8 times too high for five of nine films with much La or Zr, and only 0.4 to 0.6 of the four highest measured constants, those of Nb₂O₅, SrTa₂O₆, LaLuO₃ and a bismuth borate.", "electronic_dielectric_constant": 4.34, "static_dielectric_constant": 15.5, "mean_born_charges_e": {"Ga": 3.02, "In": 3.23, "O": -2.11, "Zn": 2.11}}, "run_times": ["r²SCAN+rVV10 relaxation, perturbation theory with a field and Allen–Feldman sums in our DFT code (102 atoms): 683 s on 16 vCPUs (AMD EPYC)."]}